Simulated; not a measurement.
{"formula": "Hf", "space_group": "P6_3/mmc", "property": "the elastic constants, and the bulk, shear and Young's moduli, in a hybrid", "method": {"name": "small strains in a hybrid, starting from the crystal as relaxed in r²SCANh", "program": "dft", "run_in": "r²SCANh", "as_run": ["The DFT code strained the relaxed crystal in r²SCANh. Its stresses are corrected for a coarse k-mesh by runs of r²SCAN. r²SCAN has next to no gap there, so that correction is rough. With unscreened exchange a metal's shear constants may be further off."], "in_general": "The crystal is strained slightly along each independent direction, in the hybrid that relaxed it and its own magnetic order. Each cell's atoms are relaxed on a coarse k-mesh, and r²SCAN's change of stress on a fine one corrects for that, except in a magnetic or correlated insulator, or where a strain nearly closes r²SCAN's gap. The moduli are Hill's means at 0 K. The DFT code relaxes the crystal and each strained cell's atoms, and gives the stresses. Our own scripts combine them and fit the constants."}, "caution": "Some of these results are doubtful; see the notes after them.", "values": {"bulk_modulus_in_GPa": 112, "shear_modulus_in_GPa": 70, "Young's_modulus_in_GPa": 174}, "structure": {"cell": {"a": 3.205, "c": 5.063}, "sites": [["Hf", "2c", "1/3", "2/3", 0.25]], "relaxed_in": "r²SCANh", "starting_structure": "a measured one from the Crystallography Open Database"}, "notes_on_the_results": {"notes": ["The DFT code strained the relaxed crystal in r²SCANh. Its stresses are corrected for a coarse k-mesh by runs of r²SCAN. r²SCAN has next to no gap there, so that correction is rough. With unscreened exchange a metal's shear constants may be further off.", "Elastic constants in GPa (atoms relaxed under strains of about 2%, x along a and y in the plane of a and b): C₁₁ = 204, C₁₂ = 68.9, C₁₃ = 62.9, C₃₃ = 212, C₄₄ = 70.9.", "A polycrystal, by Hill's mean: bulk modulus 112 GPa, shear modulus 70.2 GPa, Young's modulus 174 GPa, Poisson's ratio 0.24.", "With 1,764 k-points on the coarse mesh in place of 1,152, the bulk and shear moduli are 112 and 69.7 GPa, and single strains' stiffnesses move by up to 3%.", "Held at the hybrid's lattice and not its own, and with its atoms relaxed, r²SCAN gives a bulk modulus of 108 GPa and a shear modulus of 61.4 GPa."], "on_the_method": {"caveats": ["With 1,764 k-points on the coarse mesh in place of 1,152, the bulk and shear moduli are 112 and 69.7 GPa, and single strains' stiffnesses move by up to 3%."]}}, "run_times": {"this_calculation": ["r²SCAN relaxation in a fixed cell for the elastic constants, 5 runs (2 atoms, 10,000 k-points): from 8 s (1 step) to 86 s (3 steps) on 16 vCPUs, summing to 3.0 min.", "r²SCANh relaxation in a fixed cell for the elastic constants, 4 runs (2 atoms, 1,152 k-points): from 78 s (1 step) to 12 min (3 steps) on 16 vCPUs (AMD EPYC), summing to 21 min.", "r²SCAN single point for the elastic constants, 10 runs (2 atoms): from 2 s (1,764 k-points) to 13 s (10,000 k-points) on 4 vCPUs, summing to 68 s.", "r²SCAN single point for the elastic constants, 2 runs (2 atoms, 10,000 k-points): 14 to 15 s each on 16 vCPUs (AMD EPYC).", "r²SCANh single point for the elastic constants, 4 runs (2 atoms, 1,764 k-points): 74 s to 6.4 min each on 16 vCPUs, summing to 14 min.", "Together these used 10 vCPU-hours."]}}